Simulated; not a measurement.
{"formula": "Cs3Ca2NpSe6", "space_group": "C2/m", "property": "magnetic ground state among collinear orders", "method": {"name": "r²SCAN+rVV10", "program": "dft", "known_error": "On compounds of Ce, Yb and the actinides in our tests, it told rightly whether a magnet has a net moment or is an antiferromagnet in 29 of 41, and gave moments to 30 of 43 that have no magnetic order."}, "notes": ["The moments are spins alone, and a site's is that within a sphere whose radius is about 0.4 of its atom's shortest bond.", "A label such as Se1 counts that element's sites, in the structure's order.", "A partly filled 5f shell has several states in r²SCAN, and a calculation can end in one that is up to 0.1 eV per atom above the lowest, with another gap and another ranking of the magnetic orders.", "The moments on neptunium are the spins alone, without the orbital moment, which opposes the spin and is usually as large or larger. The real moments on neptunium, and their order, may be quite different, or they may vanish.", "r²SCAN puts the filled 5f levels of neptunium too high and the empty ones too low, so the real gap may be much wider than r²SCAN's.", "The nearest spins form triangles, whose three spins can't all be opposed. So a non-collinear order, which this search leaves out, may be lower."], "caution": "Some of these results are doubtful; see the notes after them.", "structure": {"cell": {"a": 7.378, "b": 12.761, "c": 8.66, "beta": 106.39}, "sites": [["Cs", "2a", 0, 0, 0], ["Cs", "4g", 0, 0.3255, 0], ["Ca", "4h", 0, 0.1658, 0.5], ["Np", "2d", 0, 0.5, 0.5], ["Se", "4i", 0.2523, 0, 0.6908], ["Se", "8j", 0.2182, 0.3439, 0.6864]], "relaxed_in": "r²SCAN+rVV10", "starting_structure": "a calculated one from the Alexandria database"}, "values": {"magnetic_order": "antiferromagnetic", "kind_of_order_is_decided_in_this_method": true, "net_moment_μB_per_formula_unit": 0.0, "site_moments_μB": {"Np": [2.64, -2.64], "Se1": [0.08, -0.08], "Se2": [0.09, -0.09]}}, "ground_state": {"method": "r²SCAN+rVV10", "program": "dft", "energy_above_hull_meV_per_atom": 37}, "notes_on_the_results": {"notes": ["By their coarse meshes of k-points, the list's energies can be several meV off.", "Spins are opposed in 2/3 of the Np–Np pairs at 7.37 Å and in all at 8.66 Å. With its spins parallel, the net moment is 2.00 μB per formula unit, which counts the spin outside the spheres too.", "This is the lowest state found from seven collinear starts. The list's distances and energies, per Np, are from rougher runs with fewer k-points, on the structure relaxed from parallel spins. With the full k-points, and relaxed only where that promised a gain, this state lies 8.1 meV per Np below parallel spins. Relaxing this order promised next to no gain, so its structure is the one to which the parallel start relaxed. The list leaves out the state without moments, which lies at +1097.", "Its bands and formation energy have no values with spin–orbit coupling, since the further runs for that didn't find the crystal's gap again, even without the coupling.", "The sizes of their spin moments in μB with the coupling, and in brackets without it, are: Np 2.42 (2.64)."]}}